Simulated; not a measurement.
{"formula": "Sr2AlTiS5", "space_group": "Cmc2_1", "property": "a calculation that gave no result", "of": {"calculation": "magnetocrystalline anisotropy", "settings": {"functional": "r2SCAN", "self-consistent": false}}, "method": {"name": "magnetocrystalline anisotropy, for the crystal as relaxed in r²SCAN", "program": "dft"}, "notes": ["The remaining notes are on the crystal's structure and ground state.", "r²SCAN can choose the wrong magnetic order, or give one to a crystal that really has none."], "caution": "The crystal's structure or ground state is in some doubt; see the notes after the results.", "structure": {"cell": {"a": 3.864, "b": 17.115, "c": 12.154}, "sites": [["Sr", "4a", 0, 0.1187, 0], ["Sr", "4a", 0, 0.1325, 0.3742], ["Al", "4a", 0, 0.4366, 0.249], ["Ti", "4a", 0, 0.2134, 0.6607], ["S", "4a", 0, 0.0535, 0.6474], ["S", "4a", 0, 0.2923, 0.0311], ["S", "4a", 0, 0.3104, 0.3056], ["S", "4a", 0, 0.35, 0.6819], ["S", "4a", 0, 0.5003, 0.4059]], "relaxed_in": "r²SCAN", "starting_structure": "a calculated one from the Alexandria database"}, "ground_state": {"method": "r²SCAN", "program": "dft", "energy_above_hull_meV_per_atom": 40, "magnetic_order": "antiferromagnetic"}, "notes_on_the_results": {"notes": ["The anisotropy is not settled, since the spins' response to spin–orbit coupling could not be solved in second variation. Self-consistent runs, which don't need that response, weren't made.", "The remaining notes are on the crystal's structure and ground state.", "Without a U, the gap in r²SCAN of a compound with moments on an open d shell can be several times too narrow."]}, "run_times": {"this_calculation": ["r²SCAN single point with force-theorem magnetic anisotropy, stopped by an error (18 atoms, 81 k-points, spin-polarised): 2.1 min on 16 vCPUs (AMD EPYC).", "r²SCAN single point (18 atoms, 81 k-points, spin-polarised): 53 s on 16 vCPUs (AMD EPYC).", "pymatgen, Ewald sums of magnetic dipoles: 1 s on 4 vCPUs (AMD EPYC).", "Together these used 48 vCPU-minutes."]}}